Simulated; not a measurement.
{"formula": "CuMgO2", "space_group": "Cmme", "property": "relaxed structure and formation energy", "method": {"name": "r²SCAN", "program": "dft", "known_error": "On oxides and halides in our tests, it missed measured formation enthalpies by 0.07 eV per atom and volumes by 1% on average. Its competing phases and elements may have used one too. Put on one zero, their energies agreed within 0.13 meV per atom in nine of ten, but about one magnetic run in fifty ended in another state."}, "notes": ["A learned potential took the relaxation's first steps, and DFT finished it. No distortion of lower symmetry was looked for, except any that an order of spins or orbitals brings, so the crystal may be unstable against one.", "The hull is built from a list of measured and predicted phases of these elements, in the same method. Most of those were relaxed by a learned potential and then loosely by DFT, which in a few left the potential's cell as it was.", "In our tests the cohesive energies of 22 transition metals missed by 0.4 eV per atom on average, and a compound carries its elements' errors in proportion.", "A label such as O1 counts that element's sites, in the structure's order.", "The formation energy is relative to fcc Cu, hcp Mg and O₂ molecules.", "The relaxed crystal is itself among the listed phases, one from the Materials Project.", "Its gap is called direct or indirect in the zone of the magnetic cell, which is twice as large as the crystal's primitive cell and folds its bands.", "r²SCAN can choose the wrong magnetic order, or give one to a crystal that really has none."], "caution": "Some of these results are doubtful; see the notes after them.", "values": {"formation_energy_eV_per_atom": -1.834, "energy_above_hull_meV_per_atom": 38, "cohesive_energy_eV_per_atom": 4.66, "band_gap_eV": 0.52, "gap_is_direct": false, "least_direct_gap_eV": 0.65, "density_g_per_cm3": 5.28, "volume_Å3_per_atom": 9.42, "magnetic_order": "antiferromagnetic", "kind_of_order_is_decided_in_this_method": true, "net_moment_μB_per_formula_unit": 0.0, "dimensions_of_bonding": 3, "is_polar": false, "nearest_neighbours_Å": {"Cu–O": 1.95, "Mg–O": 2.06}, "neighbours": {"Cu": "6 O (2 at 1.95, 2 at 2.04 and 2 at 2.37 Å) [CuO₆ octahedron, uneven bonds]", "Mg": "6 O (2 at 2.06 and 4 at 2.15 Å) [MgO₆ octahedron, angles 84 to 96°]", "O1": "2 Cu at 2.04 Å and 4 Mg at 2.15 Å", "O2": "4 Cu (2 at 1.95 and 2 at 2.37 Å) and 2 Mg at 2.06 Å"}, "shortest_distances_of_other_pairs_Å": {"Cu–Mg": 2.96, "Cu–Cu": 3.03, "Mg–Mg": 3.03}, "lowest_mixture_of_other_formulas": [{"formula": "CuO", "space_group": "C2/c", "share_of_atoms": 0.5, "formation_energy_eV_per_atom": -0.771, "structure_is_from": "the Materials Project"}, {"formula": "MgO", "space_group": "Fm-3m", "share_of_atoms": 0.5, "formation_energy_eV_per_atom": -2.973, "structure_is_from": "the Materials Project"}], "energy_above_that_mixture_meV_per_atom": 38}, "structure": {"cell": {"a": 6.068, "b": 8.148, "c": 3.05}, "sites": [["Cu", "4e", 0.25, 0.25, 0], ["Mg", "4d", 0, 0, 0.5], ["O", "4a", 0.25, 0, 0], ["O", "4g", 0, 0.25, 0.4017]], "relaxed_in": "r²SCAN", "before_relaxation": {"source": "a calculated one from the Materials Project", "space_group": "Cmme", "cell": {"a": 6.104, "b": 8.312, "c": 3.065}, "sites": [["Cu", "4e", 0.25, 0.25, 0], ["Mg", "4d", 0, 0, 0.5], ["O", "4a", 0.25, 0, 0], ["O", "4g", 0, 0.25, 0.4037]]}}, "notes_on_the_results": {"notes": ["Through its 6 O, Cu shares edges with 4 Cu and 8 Mg, and corners with 6 Cu (Cu–O–Cu 169 to 180°). Through its 6 O, Mg shares edges with 8 Cu and 4 Mg, and corners with 6 Mg (Mg–O–Mg 163 to 180°).", "Learned potentials relaxed some other structures of this formula and put them higher, and DFT didn't calculate them, so one may still be lower. The nearest are in space groups P2_1/m and I4_1/amd, and are estimated to lie about 35 and 40 meV per atom higher.", "Without a U, the gap in r²SCAN of a compound with moments on an open d shell can be several times too narrow."]}, "run_times": {"relaxation_and_ground_state": ["r²SCAN single point, 16 runs: from 5 s (8 atoms, 120 k-points, spin-polarised) to 24 s (16 atoms, 192 k-points, spin-polarised, light settings) on 4 vCPUs, summing to 3.2 min.", "r²SCAN single point, 3 runs (16 atoms, spin-polarised): from 10 s (168 k-points, light settings) to 12 s (270 k-points) on 16 vCPUs (AMD EPYC), summing to 33 s.", "r²SCAN relaxation, 7 runs: from 7 s (8 atoms, 1,152 k-points, 4 steps) to 13 s (8 atoms, 504 k-points, spin-polarised, 5 steps) on 16 vCPUs, summing to 75 s.", "r²SCAN single point with band energies, 3 runs (16 atoms, 270 k-points, spin-polarised): from 8 s (bands at 28 k-points) to 16 s (bands at 175 k-points) on 16 vCPUs (AMD EPYC), summing to 34 s.", "Together these used 51 vCPU-minutes."]}}